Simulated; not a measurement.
{"formula": "CaLa3Mg4", "space_group": "Pmmm", "property": "optical response and colour of a metal", "method": {"name": "r²SCAN", "program": "dft", "known_error": "In our tests on 21 metals, its reflectance near 633 nm missed the measured one by 4 percentage points in the median, but by 19 to 28 in copper, TiN and AuAl₂, and in an earlier test by 38 in VN."}, "notes": ["The spectrum is that of independent particles, without local fields or spin–orbit coupling. The free electrons' damping isn't calculated, but taken as 0.1 eV. The transitions between bands are smeared by 0.1 eV, and their lifetimes, which would smooth peaks and dips, are left out.", "A reflectance is a flat surface's at normal incidence, and the colour is that of its mirror reflection in daylight. They and ε are means over polarisations. The film is free-standing and has that mean ε, and the sunlight is AM1.5G. The sphere is far smaller than the wavelength, and a value for a range is a mean over photon energy.", "r²SCAN misplaces the f levels of La, so the transitions from or to them are unreliable.", "The lowest plasmon is taken as the first energy at which ε₁ rises through zero with an ε₂ under 2, or under 5 if that zero is sharp. The strongest peak of energy loss can lie far higher. Over 8 eV ε₁ often grazes zero, so the plasmon can be many eV wide, and another zero could have counted. Its energy hasn't been tested against measurement."], "structure": {"cell": {"a": 3.994, "b": 5.634, "c": 11.231}, "sites": [["Ca", "1a", 0, 0, 0], ["La", "1c", 0, 0, 0.5], ["La", "2r", 0, 0.5, 0.2534], ["Mg", "1f", 0.5, 0.5, 0], ["Mg", "1h", 0.5, 0.5, 0.5], ["Mg", "2s", 0.5, 0, 0.2485]], "relaxed_in": "r²SCAN", "starting_structure": "a calculated one from the Alexandria database"}, "values": {"unscreened_plasma_energy_of_free_electrons_eV": 2.38, "least_unscreened_plasma_energy_over_polarisations_eV": 1.99, "polarisation_of_plasmon_and_onset": "along a", "lowest_plasmon_eV": 10.33, "interband_onset_eV": null, "reflectance_percent": {"450 nm": 54, "550 nm": 58, "633 nm": 60, "650 nm": 61}, "permittivity_at_633_nm": {"ε1": -7.0, "ε2": 16}, "interband_ε2": {"0.5 eV": 66, "0.75 eV": 44, "1 eV": 36, "1.25 eV": 30, "1.5 eV": 23, "2 eV": 16, "3 eV": 9.1, "5 eV": 4.1}, "plasmonic_quality_−ε1/ε2_at_633_nm": 0.43, "colour_CIELAB": {"L*": 81, "a*": -1, "b*": 4, "C*": 4}, "sunlight_absorbed_by_an_opaque_piece_percent": 38, "daylight_through_a_10_nm_film_percent": 30, "width_of_hyperbolic_range_eV": 0.0, "absorption_of_a_small_sphere_in_water_um2_per_um3": {"400 to 700 nm": 23, "700 to 1350 nm": 5.6}, "mean_interband_ε2_from_800_to_2500_nm": 37}, "ground_state": {"method": "r²SCAN", "program": "dft", "energy_above_hull_meV_per_atom": 12, "magnetic_order": "none"}, "notes_on_the_results": {"notes": ["The free electrons' plasma energy is 2.38 eV (2.7 along a, 2.0 along b and 2.4 along c). The plasmon is given for light polarised along a, where the crystal conducts best. With the transitions between bands, the lowest plasmon lies at 10.33 eV, where that polarisation's ε₁ rises through zero and ε₂, with the free electrons' part, is 0.21.", "Up to 8 eV, the mean ε₂ of the transitions between bands has a local peak of 4.6 at 5.2 eV. For light polarised along a, the ε₂ of the transitions between bands is already over 1 at 0.3 eV, the lowest energy that is looked at, so no onset is given. A clear window, in which it stays under 1 just above the plasmon, is looked for only where the plasmon lies under 5 eV.", "At 633 nm, depending on the polarisation, it reflects 62% along a, 60% along b and 59% along c, a contrast of 2 points by the unrounded values.", "Between 0.5 and 5 eV, a small sphere of it in water absorbs with its most prominent peak at 4.28 eV, where its cross-section for each volume is 129 μm² per μm³ and ε is −2.7 + 3.2i for the polarisation that absorbs most. The sphere's plasmon needs ε₁ near −3.5 and a small ε₂.", "From 0.56 eV to 1.00 eV, ε₁ is negative for one polarisation and positive for another. But to count as hyperbolic it has to be larger in size than ε₂ in both, and no such range is 0.05 eV wide. Within that stretch it comes nearest at 0.68 eV, where ε is −13 + 49i along a, 2.4 + 50i along b and −17 + 52i along c."]}, "run_times": {"this_property": ["r²SCAN single point with independent-particle optics (8 atoms, 240 k-points, 109 empty bands): 35 min on 4 vCPUs (AMD EPYC)."]}}